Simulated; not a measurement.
{"formula": "LaPd3O4", "space_group": "Pm-3n", "property": "orbital make-up of the electronic states", "method": {"name": "r²SCAN, with Löwdin's projections of the states", "program": "our DFT code", "known_error": "In our tests on 61 crystals, our DFT code and VASP agreed within 0.05 eV on a centre and 1 point on a share nine times in ten, but another choice of orbitals often changes a share by 10 to 60% of itself, and typically moves a centre by 0.1 eV, or by 0.3 for an early metal's d and 0.7 for a metal's p."}, "notes": ["Our DFT code projects the states on free atoms' orbitals, made orthogonal by Löwdin's method, and our own script averages over energy, so counts and shares are approximate.", "A shell's centre is the mean energy of the middle 80% of its filled states, over all its element's atoms, and its marks are the means around their 10% and 90% points. Its count includes its share of the bonds, so a formally empty shell has one too.", "What a shell has below the lowest energy that is counted, as in the 2s bands of N, O and F, is left out, so its count can be short.", "Energies are from the Fermi level, and states are counted down to −12 eV. A shell may have gaps between its marks, so its centre is a mean and needn't be a level. Weight in a distant band can pull a mark far out, and the centre too.", "Densities of states are of both spins, and are converged to about 5%, except beside narrow peaks and in dips. Those at the Fermi level are averaged over about 0.1 eV, so beside a steep edge they take in its tail.", "The rest of the states lies in shells that aren't named, such as most elements' outer s, or in no orbital, as between the atoms. Most metals' empty p shells aren't projected on, so their neighbours' counts and shares take in part of that weight.", "The d shell of La is wide enough to take in part of the neighbours' states, so its weight in the filled states and at the Fermi level can be too high.", "The f shell of La is empty in the free atom, so its count is mixed in from other states, and its weight in the filled states and at the Fermi level depends much on the projection."], "values": {"filled_shells": {"La 5d": {"electrons_per_atom": 1.3, "centre_eV": -5.16, "lower_mark_eV": -7.2, "upper_mark_eV": -2.3}, "La 4f": {"electrons_per_atom": 0.3, "centre_eV": -3.72, "lower_mark_eV": -6.4, "upper_mark_eV": -1.4}, "Pd 4d": {"electrons_per_atom": 8.7, "centre_eV": -3.17, "lower_mark_eV": -6.4, "upper_mark_eV": -1.4}, "O 2p": {"electrons_per_atom": 4.8, "centre_eV": -5.27, "lower_mark_eV": -7.2, "upper_mark_eV": -2.1}}, "states_at_the_fermi_level_per_eV_per_atom": 0.39, "mean_states_per_eV_per_atom_in_ranges_from_the_fermi_level": {"−1.5 to 0 eV": 0.29, "−0.3 to 0 eV": 0.3, "0 to 0.3 eV": 0.3, "0 to 1.5 eV": 0.33}, "shares_at_the_fermi_level_percent": {"Pd 4d": 60, "O 2p": 24, "La 4f": 1, "La 5d": 1, "the rest": 14}, "states_at_the_fermi_level_per_eV_per_atom_of_its_element": {"La 5d": 0.026, "La 4f": 0.042, "Pd 4d": 0.62, "O 2p": 0.19}}, "structure": {"cell": {"a": 5.914}, "sites": [["La", "2a", 0, 0, 0], ["Pd", "6c", 0.25, 0, 0.5], ["O", "8e", 0.25, 0.25, 0.25]], "relaxed_in": "r²SCAN", "starting_structure": "a calculated one from the Alexandria database"}, "ground_state": {"method": "r²SCAN", "program": "our DFT code", "energy_above_hull_meV_per_atom": 31, "magnetic_order": "none"}, "notes_on_the_results": {"notes": ["Within 1.5 eV of the Fermi level the density of states, per eV and atom and averaged over about 0.1 eV, is highest (0.89) at the lower end of that range. Within 1.5 eV of the Fermi level it is lowest (0.11) at −0.35 eV."]}, "run_times": {"this_property": ["Our DFT code, r²SCAN single point with density of states (16 atoms, 6×6×6 k-mesh, 11×11×11 k-mesh for the density of states): 12 s on 16 vCPUs (AMD EPYC)."]}}